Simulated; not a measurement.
{"formula": "GaSbO4", "space_group": "I4_1md", "property": "phonon spectrum", "method": {"name": "harmonic phonons by finite displacements in r²SCAN", "program": "The DFT code for the forces and phonopy 4.13 for the interpolation, with our own scripts for the force constants and sums", "known_error": "In our tests of r²SCAN on insulators without moments, the highest optical frequency at Γ, without any longitudinal shift, was typically 1.3% from the measured one (91 crystals) and the entropy at 298 K 1.2% (62), with nine in ten within about 6 and 4%, but one soft polar mode was 30% too low."}, "notes": ["The force constants are from frozen waves at 4 distinct wavevectors, on a superlattice that is at least 11 Å across.", "The LO–TO splitting is from Born charges and ε∞ found by perturbation theory with r²SCAN.", "The sums over the modes are given whether or not the crystal survives to each temperature, and leave out anharmonicity and thermal expansion.", "An instability between the calculated wavevectors could be missed, as could a weak one to a uniform strain.", "The Debye temperature is that of a Debye spectrum with the same mean frequency, and can lie far from the usual one, which rests on the sound waves.", "The dispersion's lines are in the reciprocal axes of the conventional cell, and run from Γ up to the wave that doubles the primitive cell. A point with * is interpolated, which is least sure for the lowest branches, and can make a real mode imaginary. At ζ = 0 the longitudinal modes have their shift for that direction.", "Wavevectors q are in the reciprocal axes of the conventional cell.", "The values leave out spin–orbit coupling.", "The remaining notes are on the crystal's structure and ground state.", "The gap in r²SCAN is typically 20 to 30% too narrow, by our tests."], "values": {"has_imaginary_modes": false, "highest_frequency_cm-1": 800, "optical_frequencies_at_gamma_cm-1": [131, 131, 136, 171, 216, 216, 259, 259, 275, 278, 286, 286, 313, 313, 332, 346, 411, 460, 460, 470, 517, 532, 560, 560, 594, 594, 595, 651, 651, 667, 744, 757, 800], "frequencies_at_zone_boundary_cm-1": {"q = (0, 0, 1)": [103, 103, 140, 140, 157, 157, 201, 201, 250, 250, 280, 280, 298, 298, 315, 315, 330, 330, 384, 384, 468, 468, 524, 524, 546, 546, 596, 596, 621, 621, 655, 655, 734, 734, 785, 785], "q = (1/2, 0, 1/2)": [104, 122, 142, 166, 179, 191, 199, 215, 232, 253, 261, 273, 275, 282, 286, 289, 308, 329, 359, 367, 465, 498, 505, 530, 532, 543, 587, 594, 610, 641, 652, 692, 731, 744, 770, 794], "q = (1/2, 1/2, 0)": [127, 127, 149, 149, 171, 171, 179, 179, 215, 215, 266, 266, 287, 287, 295, 295, 353, 353, 389, 389, 443, 443, 514, 514, 530, 530, 580, 580, 629, 629, 676, 676, 735, 735, 796, 796]}, "dispersion_cm-1": {"(ζ, 0, 0)": {"ζ = 0": [0, 0, 0, 131, 131, 136, 171, 216, 219, 259, 267, 275, 278, 286, 310, 313, 332, 346, 394, 411, 460, 460, 470, 517, 532, 560, 576, 594, 595, 608, 651, 667, 744, 757, 779, 800], "ζ = 1/2*": [68, 97, 145, 150, 155, 179, 189, 195, 208, 222, 270, 281, 288, 289, 300, 314, 334, 353, 389, 395, 439, 465, 504, 511, 535, 556, 575, 595, 602, 640, 654, 673, 734, 745, 784, 798], "ζ = 1": [103, 103, 140, 140, 157, 157, 201, 201, 250, 250, 280, 280, 298, 298, 315, 315, 330, 330, 384, 384, 468, 468, 524, 524, 546, 546, 596, 596, 621, 621, 655, 655, 734, 734, 785, 785]}, "(ζ, ζ, 0)": {"ζ = 0": [0, 0, 0, 131, 131, 136, 171, 216, 219, 259, 267, 275, 278, 286, 310, 313, 332, 346, 394, 411, 460, 460, 470, 517, 532, 560, 576, 594, 595, 608, 651, 667, 744, 757, 779, 800], "ζ = 1/4*": [71, 99, 117, 141, 142, 162, 168, 197, 198, 258, 265, 280, 283, 286, 296, 303, 342, 352, 390, 401, 441, 454, 500, 508, 523, 554, 583, 588, 619, 619, 662, 663, 738, 750, 787, 799], "ζ = 1/2": [127, 127, 149, 149, 171, 171, 179, 179, 215, 215, 266, 266, 287, 287, 295, 295, 353, 353, 389, 389, 443, 443, 514, 514, 530, 530, 580, 580, 629, 629, 676, 676, 735, 735, 796, 796]}, "(0, 0, ζ)": {"ζ = 0": [0, 0, 0, 131, 131, 136, 171, 216, 216, 259, 259, 275, 278, 286, 286, 313, 313, 345, 346, 411, 460, 460, 511, 532, 560, 560, 594, 594, 595, 651, 651, 667, 686, 744, 776, 800], "ζ = 1/2*": [101, 101, 126, 126, 197, 202, 220, 220, 248, 248, 251, 274, 275, 280, 284, 286, 286, 338, 338, 388, 500, 500, 517, 532, 532, 541, 605, 611, 611, 640, 640, 648, 702, 753, 781, 794], "ζ = 1": [103, 103, 140, 140, 157, 157, 201, 201, 250, 250, 280, 280, 298, 298, 315, 315, 330, 330, 384, 384, 468, 468, 524, 524, 546, 546, 596, 596, 621, 621, 655, 655, 734, 734, 785, 785]}}, "density_of_states": {"bin_width_cm-1": 50, "percent_of_modes": [0, 2, 8, 10, 8, 14, 8, 5, 1, 5, 10, 6, 6, 5, 5, 6, 0]}, "mean_frequency_cm-1": 408, "mean_frequency_by_element_cm-1": {"Ga": 233, "Sb": 245, "O": 492}, "debye_temperature_of_the_mean_frequency_K": 782, "widest_gap_cm-1": 27, "branch_groups": [{"branches": 20, "range_cm-1": [0, 411], "kinetic_energy_percent": {"O": 44, "Ga": 29, "Sb": 27}}, {"branches": 6, "range_cm-1": [438, 560], "kinetic_energy_percent": {"O": 94}}, {"branches": 8, "range_cm-1": [569, 757], "kinetic_energy_percent": {"O": 95}}, {"branches": 2, "range_cm-1": [770, 800], "kinetic_energy_percent": {"O": 96}}], "zero_point_energy_meV_per_atom": 75.8, "vibrational_free_energy_meV_per_atom": {"50 K": 76, "100 K": 75, "200 K": 68, "298 K": 55, "600 K": -20, "1000 K": -173}, "vibrational_entropy_J_per_K_mol_atoms": {"50 K": 0.6, "100 K": 3.1, "200 K": 9.8, "298 K": 16.1, "600 K": 30.5, "1000 K": 42.5}, "isochoric_heat_capacity_J_per_K_mol_atoms": {"50 K": 1.6, "100 K": 6.2, "200 K": 13.5, "298 K": 17.9, "600 K": 22.7, "1000 K": 24.1}, "isochoric_specific_heat_at_298_K_J_per_g_K": 0.42, "mean_on_site_force_constant_N_per_m": {"Ga": 268, "Sb": 585, "O": 261}, "rms_displacement_along_one_axis_at_298_K_Å": {"Ga": 0.06, "Sb": 0.05, "O": 0.069}, "rms_displacement_along_one_axis_at_0_K_Å": {"Ga": 0.035, "Sb": 0.027, "O": 0.052}, "rms_displacement_by_axis_at_298_K_Å": {"Ga": {"c": 0.051, "perpendicular to c": 0.064}, "Sb": {"c": 0.045, "perpendicular to c": 0.052}, "O": {"c": 0.06, "perpendicular to c": 0.074}}}, "structure": {"cell": {"a": 6.509, "c": 6.091}, "sites": [["Ga", "4a", 0, 0, 0], ["Sb", "4a", 0, 0, 0.4858], ["O", "8b", 0, 0.1917, 0.7418], ["O", "8b", 0, 0.1976, 0.2445]], "relaxed_in": "r²SCAN", "starting_structure": "a calculated one from the Open Quantum Materials Database"}, "ground_state": {"method": "r²SCAN", "program": "dft", "energy_above_hull_meV_per_atom": 0, "magnetic_order": "none"}, "notes_on_the_results": {"notes": ["The optical frequencies at Γ are without the shift of the longitudinal modes, which takes none above the highest.", "The zone's boundary is listed only where a wave doubles the cell. The softest mode there has 58% of its kinetic energy on Sb, 31% on Ga and 11% on O, and moves the atoms mostly perpendicular to c."]}, "run_times": {"this_property": ["r²SCAN single point (12 atoms, 6×6×6 k-mesh): 13 s on 4 vCPUs (AMD EPYC).", "r²SCAN single point, 49 runs: from 8 s (12 atoms, 6×6×6 k-mesh) to 20 s (24 atoms, 108 k-points) on 16 vCPUs (AMD EPYC), summing to 12 min.", "r²SCAN DFPT permittivity and Born charges with their ground state (12 atoms, 5×5×5 k-mesh, further k-points of its own for the field's response): 20 s on 16 vCPUs (AMD EPYC).", "phonopy, phonon spectrum and thermal properties from given force constants (12 atoms): 4 s on 4 vCPUs (AMD EPYC).", "phonopy, phonon density of states from given force constants (12 atoms): 2 s on 4 vCPUs (AMD EPYC).", "phonopy, phonon dispersion from given force constants (12 atoms): 2 s on 4 vCPUs (AMD EPYC).", "Together these used 3.3 vCPU-hours."]}}